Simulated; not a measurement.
{"formula": "SrRhZn3", "space_group": "P4/nmm", "property": "a calculation that gave no result", "of": {"calculation": "a search for hops in a learned potential", "settings": {"ion": "Zn", "by": "vacancy"}}, "method": {"name": "a search for hops in a learned potential, for the crystal as relaxed in r²SCAN", "program": "UPET 0.3.1, and the DFT code"}, "structure": {"origin_choice": 2, "cell": {"a": 6.386, "c": 5.05}, "sites": [["Sr", "2a", 0.75, 0.25, 0], ["Rh", "2c", 0.25, 0.25, 0.3121], ["Zn", "2c", 0.25, 0.25, 0.8219], ["Zn", "4e", 0, 0, 0.5]], "relaxed_in": "r²SCAN", "starting_structure": "a calculated one from the Open Quantum Materials Database"}, "ground_state": {"method": "r²SCAN", "program": "dft", "energy_above_hull_meV_per_atom": 4, "magnetic_order": "none"}, "notes_on_the_results": {"notes": ["No barrier is given for Zn by vacancies, since the lowest path that was found between Zn's own sites needs a hop of 2.78 Å, while Rh's lie 2.45 Å from them, so that a cycle of jumps through those, which isn't tried, may be lower. So DFT had no sound path to calculate. The search ran in the learned potential PET-MAD, in a supercell of 80 atoms that repeats every 12.8 Å, with the crystal's lattice held. The vacancy and its saddles were then relaxed again in a cell of 320 atoms (18.1 Å), whose energies are given. The vacancy is lowest at Zn1. It is 0.03 eV higher at Zn2. Energies are counted from the vacancy's lowest form. The vacancy's lowest hops are one from Zn1 to Zn2, of 2.78 Å, with its saddle at 0.70 eV; one from Zn2 to Zn2, of 3.19 Å along a, at 0.89 eV; one from Zn1 to Zn2, of 4.10 Å, at 1.68 eV in the smaller cell; one from Zn1 to Zn1, of 4.86 Å, at 1.68 eV; one from Zn2 to Zn2, of 5.05 Å along c, at 1.85 eV. A saddle that is given only for the smaller cell couldn't be followed into the larger. Of 8 candidate hops, 6 were followed to a saddle. As the potential relaxes them, without DFT, the hops that it followed to a saddle cross the crystal in the ab plane at 0.70 eV, which fails a check and may be far off. That figure doesn't count as a value. Every barrier, place, length and energy here, but the perfect crystal's, comes from structures that the learned potential relaxed and DFT didn't. Within one search, any second potential only recalculates the energies, with no atom moved, and its figures aren't given here."]}, "run_times": {"this_calculation": ["The learned potential PET-MAD, relaxations and nudged elastic bands for a vacancy's hops, then single points of the smaller cell in PET-OMat (79 atoms, at least 6 paths, minima and saddles relaxed again with 319 atoms): 25 min on 16 vCPUs (AMD EPYC)."]}}